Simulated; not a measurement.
{"fragment": "Al(CH3)Cl", "formula": "AlCH3Cl", "face": "Co(0001)", "about": "Part of a network of reactions for the thermal atomic layer deposition of Co on itself. The slab was cut from the crystal at rev-vdW-DF2's lattice (a = 2.478, c = 4.003 Å), and is 6.0 Å thick, with its lowest 50% of atoms held. It's a magnet in rev-vdW-DF2, with up to 1.7 μB on an atom, and the learned potentials that proposed its structures take no spin. In rev-vdW-DF2's tests of this slab with Cl, CO and an adatom, a finer k-mesh than the energies' moved an energy of adsorption by up to 0.02 eV (1.2%), a wider cell (where the site was the same) by 0.01 eV (0.7%), and more held layers by 0.02 eV (0.9%), where the percentages are of those energies' mean size. r²SCAN+rVV10 makes the clean slab a stronger magnet than rev-vdW-DF2 does (1.80 μB an atom against 1.67), and can stand apart on it: counted from CH₄ and H₂, it puts a C atom 0.67 eV higher, against at most 0.13 on the pure metals without spin.", "method": "Plane-wave PAW DFT. rev-vdW-DF2 made the structures and vibrations, from starts that learned potentials proposed, and r²SCAN+rVV10, optB88-vdW and RPBE are single points on those structures. optB88-vdW is close kin to rev-vdW-DF2, so their agreement shows little, and RPBE has no dispersion, so it binds large fragments too weakly. A star marks what is adsorbed. Each fragment is alone in its cell on a clean face, where a film that grows is crowded and rough. Energies are electronic, with no zero-point energy unless they say so. The slab is Co64, with its lowest 32 atoms held, in a cell of 0.85 nm² by 22.5 Å, with a dipole correction. Its k-mesh is 2×2 shifted for structures and 3×3 shifted for energies, which are extrapolated from a Gaussian smearing of 0.2 eV. Each energy had a search for lower electronic states. rev-vdW-DF2's also tested for a magnet, and the other methods have spin only where it found one. Free molecules and solids were relaxed in rev-vdW-DF2 too, in cells and meshes of their own, and each method has one cutoff for them and the slab. Atoms count as bonded within 1.22 times the sum of their covalent radii plus 0.1 Å, and hollows of different stacking aren't told apart. Wavenumbers are with the slab held still, so by the reduced mass the stretch of a bond to one of its atoms is too low, by up to about half where that atom is much the lighter.", "search": "The learned potential PET-MAD relaxed 112 starts, which were made by docking it at random sites. It then tried 64 changes to the lowest. Another learned potential relaxed 144 more starts. DFT relaxed 4 of the proposed structures.", "known_errors": ["Against 9 binding energies of H, O and small molecules on Ru, Rh and Ir, derived from measurements, the mean absolute error was 0.33 eV (29% of the mean size) in rev-vdW-DF2, 0.49 (43%) in r²SCAN+rVV10, 0.33 (29%) in optB88-vdW and 0.29 (25%) in RPBE. In rev-vdW-DF2, all of them were too strong. RPBE's error is mostly that of NH₃ and two alkanes, which it binds too weakly or not at all. In rev-vdW-DF2, 7 differences between them of over 0.2 eV (0.61 on average) were 25% off, and 100% had the right sign. So rev-vdW-DF2 missed our pass mark (0.2 eV and 25%, with differences under 50% off and 85% right in sign). Trends between faces are barely tested. No measured case had a halogen, a precursor or a large ligand, or was on Mo or a compound.", "In all 26 whole reactions that were checked against tabulated enthalpies (of metal halides, carbonyls and RuO₄), all four methods put the way from the gaseous precursor to the film too far uphill, by a mean 1.6 to 1.9 eV a molecule (47% to 57% of the mean size). Their spread doesn't show this error, and how it's shared among the steps is unknown.", "A random 75 early fragments were searched again, about three times as hard and from another seed. In rev-vdW-DF2 that found a state over 0.1 eV lower (3% of a mean formation energy) in 6 of them, by at most 0.8 eV. The larger ones among them had had about 50 to 65 starts on PET-MAD, where later ones have 112."], "first_starts_that_became_something_else_on_PET-MAD": {"Al(CH3)* + Cl*": 41, "AlCl* + CH3*": 10, "Al* + CH3* + Cl*": 7, "Al(CH)* + Cl* + 2 H*": 1, "others": 1}, "formation_energy_eV": {"reaction": "Al(solid) + CH4(g) + HCl(g) → Al(CH3)Cl* + H2(g)", "rev-vdW-DF2": -1.89, "r²SCAN+rVV10": -1.92, "optB88-vdW": -2.07, "RPBE": -1.07, "range": "1.00 eV, 58% of their mean size (0.18 eV without RPBE)", "signs": "agree"}, "in_rev-vdW-DF2": {"bonded": "Al to 3 Co; Cl to 1 Co", "bonds_to_the_slab_Å": {"Al1–Co(s)": [2.44, 2.44, 2.74], "Cl6–Co(s)": [2.41]}, "own_bonds_Å": {"Al1–C2": 1.95, "C2–H3": 1.1, "C2–H4": 1.1, "C2–H5": 1.1, "Al1–Cl6": 2.3}, "bader_charge_e": 0.52, "bader_charges_e": {"Al1": 1.92, "C2": -0.72, "H3": 0.01, "H4": 0.01, "H5": 0.01, "Cl6": -0.72}, "work_function_eV": {"clean": 5.21, "with_it": 5.02}, "d_band_centre_of_the_bonded_atoms_when_clean_eV": -1.39, "moment_of_the_cell_μB": {"clean": 106.89, "with_it": 106.03}, "largest_move_of_a_slab_atom_Å": 0.09, "wavenumbers_cm-1": "33 37 69 82 105 111 150 232 308 616 633 664 1159 1389 1394 2935 3012 3024", "structure_Å": "Al1 0.00 0.00 2.05; C2 -0.81 0.47 3.77; H3 -1.75 1.01 3.62; H4 -0.12 1.10 4.35; H5 -1.01 -0.44 4.35; Cl6 1.95 -1.13 2.48; Co(s) -0.85 -0.98 -0.02; Co(s) 1.67 -0.96 0.09; Co(s) 0.42 1.22 -0.02"}, "doubts": ["Some of these results are doubtful; see the notes after them."], "notes_on_the_results": {"doubts": ["In DFT 2 of its 4 starts didn't stay whole, and the lowest of those became Al(CH3)* + Cl*, so this minimum may be a high and short-lived one, whose energy is no guide to how strongly the face binds it."]}, "run_times": ["a search for a fragment's poses with the learned potential PET-MAD (70 atoms): 578 s on 16 vCPUs (AMD EPYC).", "relaxations with a learned potential, and not DFT (70 atoms): 24 s on one shared H100.", "rev-vdW-DF2 relaxation of a slab, 5 runs (64 to 70 atoms): 82 to 1,705 s each on 16 vCPUs (AMD EPYC, Intel Xeon).", "rev-vdW-DF2 single point on a slab, with a search for lower electronic states, 3 runs (64 to 70 atoms): 138 to 363 s each on 16 vCPUs (Intel Xeon).", "r²SCAN+rVV10 single point on a slab, with a search for lower electronic states, 2 runs (64 to 70 atoms): 241 to 582 s each on 16 vCPUs (AMD EPYC, Intel Xeon).", "optB88-vdW single point on a slab, with a search for lower electronic states, 2 runs (64 to 70 atoms): 277 to 298 s each on 16 vCPUs (Intel Xeon).", "RPBE single point on a slab, with a search for lower electronic states, 2 runs (64 to 70 atoms): 124 to 477 s each on 16 vCPUs (AMD EPYC, Intel Xeon).", "rev-vdW-DF2 force constants of an adsorbate by finite differences in the DFT code (70 atoms): 778 s on 16 vCPUs (AMD EPYC)."]}